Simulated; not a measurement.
{"formula": "Sr3NiIrO6", "space_group": "R-3c", "property": "a calculation that gave no result", "of": {"calculation": "the phonons' Boltzmann equation", "settings": {"functional": "r2SCAN+U", "temperature": 300, "grain": 100}}, "method": {"name": "the phonons' Boltzmann equation, for the crystal as relaxed in r²SCAN+U (U = 2.4 eV on Ni)", "program": "dft"}, "notes": ["The remaining notes are on the crystal's structure and ground state.", "The ground state's two gaps alone don't show whether spin–orbit coupling has inverted the bands.", "The magnetic orders were compared without spin–orbit coupling, which is strong on Ir, and can change which is lowest.", "r²SCAN+U can choose the wrong magnetic order, or give one to a crystal that really has none."], "caution": "Some of these results are doubtful; see the notes after them.", "structure": {"cell": {"a": 9.587, "c": 11.201}, "sites": [["Sr", "18e", 0.3641, 0, 0.25], ["Ni", "6a", 0, 0, 0.25], ["Ir", "6b", 0, 0, 0], ["O", "36f", 0.0247, 0.1734, 0.3856]], "relaxed_in": "r²SCAN+U (U = 2.4 eV on Ni)", "starting_structure": "a calculated one from the Materials Project"}, "ground_state": {"method": "r²SCAN+U", "program": "dft", "energy_above_hull_meV_per_atom": 10, "magnetic_order": "ferrimagnetic"}, "notes_on_the_results": {"notes": ["The conductivity isn't settled, since the fitted force constants miss the cubic forces by 39.1%, where the limit is 25%. That is a failure of the fit, which in a magnet or a metal can come of the electrons changing their state as the atoms move.", "The remaining notes are on the crystal's structure and ground state.", "A distortion to a lower symmetry strains the crystal by up to 1.0% and shifts atoms by up to 0.06 Å, which is averaged out in the structure that is given.", "The crystal has moments on Ir, which has no U, and in our tests on such compounds so narrow a gap in r²SCAN+U was typically a seventh of HSE06's."]}, "run_times": {"this_calculation": ["Drawing of randomly displaced supercells: 3 s on 4 vCPUs (AMD EPYC).", "r²SCAN+U single point, 24 runs (spin-polarised): from 9.3 min (176 atoms, 16 k-points) to 34 min (176 atoms, 18 k-points) on 32 vCPUs (AMD EPYC), summing to 5.7 h.", "r²SCAN+U single point, 12 runs (spin-polarised): from 8.5 min (132 atoms, 18 k-points) to 18 min (220 atoms, 8 k-points) on 16 vCPUs (AMD EPYC), summing to 2.6 h.", "phono3py, harmonic phonons, after a fit of force constants to given forces (22 atoms, 375 q-points): 48 s on 16 vCPUs (Intel Xeon).", "Together these used 224 vCPU-hours."]}}